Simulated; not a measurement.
{"material": "amorphous SiO₂/largely crystalline HfO₂ with an oxide layer of 50% Ac and 50% Zr", "family": "dipole layers between amorphous silica and largely crystalline hafnia", "design": {"dopant": "Zr", "codopant": "Ac", "share": 50}, "added_cations_1e14_per_cm2": {"Ac": 3.63, "Zr": 3.63}, "method": "Learned potentials made this structure. NEP89 quenched the two films, and PET-MAD relaxed them, and then, with every mass set to 25 u, melted the middle of the stack at 5000 K, held it at 3200 K for 4.5 ps, cooled it to 1400 K in 9 ps and then to 100 K, and relaxed it. r²SCAN at 500 eV (PAW, Γ point, dipole correction) then relaxed it for up to 12 steps, towards 0.12 eV/Å. Atoms tagged 0 stayed where the potentials put them, and those tagged 2 moved as one body. The undoped stacks' and crystalline oxides' values were calculated beforehand in the DFT code, with the same PAW files. A threshold shift is the vacuum step of a blank, which is the same stack with a layer of HfO₂, less this stack's.", "check_against_measurements": "This method missed its check: for six elements, differences between mean shifts were 0.32 V off, where 0.25 was allowed and predicting no change gives 0.44. That supports a large change's direction, and not its size. The other quantities are unchecked. No measured shift was compared for Ac. No measured shift was compared for Zr.", "limits": "There is no silicon channel, gate metal or fixed charge, and the layer was put at the interface by hand. The potentials have no explicit long-range electrostatics. PET-MAD's energies favour large dipoles more than r²SCAN's do, so it probably exaggerates differences between layers. The slab's free faces can set its gap. The melt's height is fixed by an assumed volume for each oxide, which the added thickness mostly repeats.", "note": "This is one small glass. Its step scatters from glass to glass by 0.6 to 1.2 V, depending on the layer, so only the mean of many is a prediction. A state's shares are as the DFT code divides it among the atoms, and another division would give other shares.", "zero_of_the_shifts": "The blank only adds HfO₂ to HfO₂, which should shift nothing, yet its vacuum step lies 0.26 ± 0.05 V from that of the stack with no layer, for an unknown cause. So the zero of these shifts is unsure by about that much, and those from the blank were mostly more negative than the measured ones.", "threshold_shift_of_all_cells_V": {"mean": -0.488, "standard_error": 0.071, "cells": 126, "mean_from_the_stack_with_no_layer": -0.225}, "r2SCAN": {"vacuum_step_hafnia_less_silica_eV": 0.512, "slab_gap_eV": 3.589, "highest_filled_state_shares": {"O": 0.95, "Si": 0.0, "Hf": 0.05, "Zr": 0.0, "Ac": 0.0}, "lowest_empty_state_shares": {"O": 0.69, "Si": 0.28, "Hf": 0.01, "Zr": 0.01, "Ac": 0.01}, "threshold_shift_V": -1.789, "largest_force_left_eV_per_angstrom": 0.098, "dopants": {"Ac": {"effective_coordination_number": 5.53, "oxygen_bond_angstrom": 2.528, "share_of_its_oxygens_on_Si": 0.2, "share_of_its_oxygens_on_Hf": 0.8}, "Zr": {"effective_coordination_number": 4.63, "oxygen_bond_angstrom": 2.036, "share_of_its_oxygens_on_Si": 0.35, "share_of_its_oxygens_on_Hf": 0.65}}, "Si_O_Si_bridges": 43, "oxygens_on_one_Si": 9, "O_O_bonds": 0}, "structure_from_the_learned_potentials": {"cell_angstrom": [10.5, 10.5, 30.0], "elements": "O O O O O O Si O Si Si Si O O O O O Si Si Si O O O O O O Si Si Si O O O Si O O O O Si O O O O Si O O O O Si Si O O Si Si O O Si O O O O O Si Si Si Si O O O Si O O O Si O O Hf O O Hf Hf Hf O O O Hf O O O O Hf O O O Hf O O Hf O O O O Hf O Hf O O Hf O O O O O O Hf Hf Hf O Hf Hf O O O Hf Hf O Hf O O O Hf O Hf O O O O O O O O Hf Hf O O Hf O O Zr Ac O O Ac O O O Zr O O O Ac Zr O O O O Ac Zr", "tags": "0100011001001011101011011001110111101000011011110111000011000001101010102222111211211221221221212221112212222111221111111222111212112121212222111111111111111111111111", "positions_angstrom": [[2.609, 7.785, 8.493], [9.574, 6.407, 11.266], [5.663, 5.964, 8.71], [4.306, 8.141, 6.544], [8.296, 1.01, 6.381], [5.861, 7.984, 12.711], [9.232, 4.834, 11.394], [8.242, 5.737, 7.705], [5.286, 4.387, 8.644], [7.111, 8.842, 13.312], [10.488, 8.053, 6.658], [6.395, 3.799, 7.634], [4.897, 3.937, 15.257], [2.153, 3.563, 5.924], [5.368, 3.743, 10.157], [1.287, 9.979, 9.547], [2.126, 6.155, 11.342], [8.825, 5.439, 6.218], [1.305, 8.222, 9.298], [3.838, 4.085, 7.982], [6.604, 2.369, 12.158], [3.599, 6.791, 11.748], [0.274, 1.742, 6.214], [7.682, 4.496, 11.036], [4.589, 1.168, 13.522], [6.728, 1.001, 6.711], [0.624, 3.317, 6.459], [2.398, 0.888, 10.125], [7.582, 7.166, 9.976], [9.912, 0.858, 11.061], [6.477, 1.127, 8.339], [5.217, 0.56, 9.279], [1.473, 5.577, 12.681], [5.536, 0.482, 10.865], [5.615, 4.636, 12.738], [6.797, 8.0, 7.729], [1.02, 3.757, 9.598], [1.538, 8.068, 6.141], [9.853, 0.628, 8.409], [2.889, 5.972, 6.469], [6.051, 10.086, 6.288], [4.352, 7.45, 13.051], [1.558, 2.257, 9.995], [4.785, 4.361, 5.565], [4.455, 6.332, 14.221], [2.012, 4.97, 10.158], [5.532, 5.11, 14.319], [10.095, 10.43, 9.832], [9.567, 6.902, 5.92], [10.109, 3.962, 10.36], [5.75, 0.967, 12.411], [8.729, 7.75, 10.936], [9.976, 4.324, 5.889], [4.895, 9.647, 8.609], [7.15, 6.618, 8.522], [6.222, 2.207, 5.728], [3.701, 1.198, 9.215], [1.377, 7.503, 10.722], [7.487, 4.775, 5.455], [0.604, 3.731, 8.013], [3.409, 4.463, 6.448], [5.507, 8.925, 7.291], [6.265, 3.812, 6.014], [6.28, 3.858, 11.509], [3.697, 8.734, 13.777], [0.049, 7.833, 8.31], [9.51, 4.274, 12.873], [2.859, 7.511, 6.909], [9.477, 8.974, 10.162], [9.984, 9.557, 6.31], [6.9, 10.472, 13.032], [9.77, 0.587, 6.802], [8.817, 3.695, 22.53], [1.824, 8.946, 22.537], [7.068, 10.359, 23.016], [3.568, 1.3, 24.545], [3.258, 2.583, 20.148], [0.847, 7.753, 15.903], [3.741, 0.876, 19.277], [5.319, 2.446, 24.118], [7.081, 7.611, 19.986], [0.562, 2.776, 19.48], [3.573, 8.991, 24.496], [7.977, 6.823, 16.124], [9.783, 6.388, 15.037], [1.821, 6.224, 22.728], [7.07, 6.55, 24.54], [7.801, 5.596, 17.726], [7.069, 5.109, 23.014], [1.82, 3.696, 22.533], [8.578, 2.009, 19.264], [5.323, 3.693, 22.532], [3.569, 10.358, 23.019], [4.357, 1.281, 17.296], [8.819, 8.944, 22.534], [5.066, 3.745, 20.363], [0.071, 6.55, 24.542], [5.318, 0.972, 22.73], [7.07, 1.301, 24.54], [7.462, 8.683, 14.878], [5.977, 6.313, 18.582], [1.913, 0.162, 18.966], [8.819, 2.447, 24.116], [3.571, 3.741, 24.49], [4.439, 7.385, 19.57], [1.822, 7.695, 24.12], [1.82, 0.973, 22.729], [0.069, 1.301, 24.543], [3.572, 6.548, 24.541], [3.743, 10.037, 20.858], [10.372, 3.301, 15.203], [3.568, 5.023, 20.959], [0.07, 10.36, 23.018], [3.57, 5.109, 23.014], [8.822, 8.697, 20.386], [5.694, 1.94, 19.76], [7.079, 0.73, 18.979], [0.843, 1.646, 15.641], [2.448, 3.054, 16.147], [2.7, 0.499, 15.382], [6.93, 5.674, 14.852], [5.32, 7.696, 24.116], [1.82, 2.446, 24.118], [0.069, 8.992, 24.494], [5.451, 8.811, 20.482], [6.592, 7.806, 17.23], [9.433, 0.626, 14.968], [8.82, 0.97, 22.728], [1.826, 4.074, 20.35], [5.318, 8.944, 22.531], [8.752, 10.108, 16.504], [7.097, 10.142, 20.829], [5.32, 6.221, 22.726], [10.394, 10.147, 20.833], [7.067, 8.992, 24.49], [10.163, 7.477, 19.787], [7.07, 3.743, 24.492], [5.284, 9.929, 18.795], [0.067, 3.743, 24.489], [0.07, 5.111, 23.015], [8.82, 7.696, 24.119], [8.821, 6.223, 22.728], [6.717, 4.928, 20.492], [10.468, 0.911, 19.237], [2.034, 5.233, 18.656], [1.056, 8.958, 14.378], [0.427, 4.994, 14.333], [4.513, 8.875, 16.575], [2.163, 8.29, 17.265], [10.433, 0.714, 17.199], [9.177, 1.793, 13.016], [1.783, 5.883, 15.697], [0.204, 5.062, 20.952], [4.44, 6.518, 17.029], [3.182, 5.024, 17.098], [8.788, 9.936, 18.735], [4.866, 4.517, 18.484], [9.534, 8.234, 16.69], [1.895, 8.138, 19.848], [4.086, 2.05, 15.575], [1.044, 1.375, 13.622], [8.326, 8.403, 12.344], [2.673, 0.257, 11.542], [7.079, 0.503, 16.974], [8.909, 4.371, 19.624], [2.313, 10.268, 13.514]]}, "structure_after_r2SCAN": {"cell_angstrom": [10.5, 10.5, 30.0], "elements": "O O O O O O Si O Si Si Si O O O O O Si Si Si O O O O O O Si Si Si O O O Si O O O O Si O O O O Si O O O O Si Si O O Si Si O O Si O O O O O Si Si Si Si O O O Si O O O Si O O Hf O O Hf Hf Hf O O O Hf O O O O Hf O O O Hf O O Hf O O O O Hf O Hf O O Hf O O O O O O Hf Hf Hf O Hf Hf O O O Hf Hf O Hf O O O Hf O Hf O O O O O O O O Hf Hf O O Hf O O Zr Ac O O Ac O O O Zr O O O Ac Zr O O O O Ac Zr", "tags": "0100011001001011101011011001110111101000011011110111000011000001101010102222111211211221221221212221112212222111221111111222111212112121212222111111111111111111111111", "positions_angstrom": [[2.609, 7.785, 8.493], [9.599, 6.397, 11.154], [5.663, 5.964, 8.71], [4.306, 8.141, 6.544], [8.296, 1.01, 6.381], [5.901, 7.942, 12.492], [9.219, 4.842, 11.351], [8.242, 5.737, 7.705], [5.286, 4.387, 8.644], [7.092, 8.81, 13.19], [10.488, 8.053, 6.658], [6.395, 3.799, 7.634], [4.773, 4.005, 15.158], [2.153, 3.563, 5.924], [5.358, 3.714, 10.125], [1.293, 9.976, 9.487], [2.106, 6.149, 11.311], [8.825, 5.439, 6.218], [1.305, 8.234, 9.299], [3.838, 4.085, 7.982], [6.642, 2.362, 12.064], [3.601, 6.769, 11.625], [0.274, 1.742, 6.214], [7.658, 4.542, 10.971], [4.606, 1.247, 13.413], [6.728, 1.001, 6.711], [0.624, 3.317, 6.459], [2.415, 0.911, 10.065], [7.58, 7.195, 9.954], [9.972, 0.873, 11.039], [6.477, 1.127, 8.339], [5.2, 0.573, 9.249], [1.463, 5.516, 12.619], [5.507, 0.485, 10.816], [5.548, 4.599, 12.658], [6.797, 8.0, 7.729], [1.008, 3.766, 9.595], [1.538, 8.068, 6.141], [9.853, 0.628, 8.409], [2.889, 5.972, 6.469], [6.051, 10.086, 6.288], [4.383, 7.48, 12.884], [1.59, 2.282, 9.956], [4.785, 4.361, 5.565], [4.456, 6.4, 14.083], [1.984, 5.0, 10.092], [5.472, 5.136, 14.22], [10.116, 10.434, 9.827], [9.567, 6.902, 5.92], [10.09, 3.931, 10.341], [5.764, 0.977, 12.343], [8.756, 7.749, 10.897], [9.976, 4.324, 5.889], [4.895, 9.647, 8.609], [7.15, 6.618, 8.522], [6.222, 2.207, 5.728], [3.696, 1.221, 9.116], [1.369, 7.53, 10.725], [7.487, 4.775, 5.455], [0.604, 3.731, 8.013], [3.409, 4.463, 6.448], [5.507, 8.925, 7.291], [6.265, 3.812, 6.014], [6.286, 3.854, 11.463], [3.774, 8.806, 13.559], [0.049, 7.833, 8.31], [9.468, 4.316, 12.833], [2.859, 7.511, 6.909], [9.49, 8.981, 10.126], [9.984, 9.557, 6.31], [6.883, 10.442, 12.932], [9.77, 0.587, 6.802], [8.698, 3.773, 22.296], [1.705, 9.024, 22.303], [6.948, 10.438, 22.782], [3.448, 1.378, 24.31], [3.158, 2.629, 19.98], [0.786, 7.677, 15.736], [3.619, 0.944, 19.082], [5.2, 2.525, 23.884], [6.953, 7.66, 19.827], [0.442, 2.797, 19.346], [3.454, 9.069, 24.261], [7.93, 6.787, 16.005], [9.761, 6.208, 15.018], [1.702, 6.302, 22.494], [6.951, 6.629, 24.306], [7.69, 5.573, 17.572], [6.95, 5.188, 22.78], [1.701, 3.774, 22.299], [8.474, 2.014, 19.034], [5.203, 3.771, 22.297], [3.45, 10.437, 22.785], [4.237, 1.444, 17.137], [8.7, 9.022, 22.3], [4.96, 3.779, 20.173], [-0.048, 6.628, 24.308], [5.199, 1.05, 22.496], [6.951, 1.379, 24.306], [7.365, 8.626, 14.756], [5.899, 6.342, 18.436], [1.8, 0.248, 18.727], [8.699, 2.526, 23.881], [3.452, 3.82, 24.255], [4.332, 7.482, 19.299], [1.702, 7.773, 23.886], [1.701, 1.052, 22.495], [-0.05, 1.38, 24.308], [3.452, 6.627, 24.306], [3.622, 10.094, 20.636], [10.214, 3.151, 15.066], [3.464, 5.095, 20.726], [-0.05, 10.439, 22.784], [3.451, 5.188, 22.78], [8.689, 8.738, 20.172], [5.592, 1.989, 19.551], [6.948, 0.782, 18.723], [0.794, 1.553, 15.509], [2.319, 3.064, 15.82], [2.662, 0.433, 15.236], [6.902, 5.629, 14.712], [5.201, 7.774, 23.882], [1.7, 2.525, 23.884], [-0.05, 9.07, 24.259], [5.337, 8.884, 20.254], [6.568, 7.821, 17.091], [9.48, 0.416, 14.775], [8.7, 1.049, 22.493], [1.733, 4.134, 20.121], [5.199, 9.022, 22.297], [8.647, 10.06, 16.338], [6.97, 10.216, 20.592], [5.201, 6.3, 22.491], [10.282, 10.175, 20.606], [6.948, 9.071, 24.256], [10.01, 7.534, 19.535], [6.95, 3.822, 24.258], [5.167, 10.005, 18.558], [-0.052, 3.821, 24.255], [-0.05, 5.189, 22.781], [8.701, 7.774, 23.885], [8.701, 6.301, 22.494], [6.582, 5.01, 20.295], [10.34, 0.955, 19.046], [1.955, 5.17, 18.377], [1.061, 8.793, 14.145], [0.449, 4.851, 14.311], [4.448, 8.861, 16.42], [2.052, 8.287, 17.079], [10.274, 0.737, 17.032], [9.124, 1.815, 12.994], [1.795, 5.871, 15.521], [0.145, 5.165, 20.72], [4.428, 6.505, 16.811], [3.202, 4.995, 16.896], [8.628, 9.94, 18.505], [4.786, 4.536, 18.295], [9.469, 8.198, 16.487], [1.762, 8.206, 19.7], [4.005, 2.068, 15.371], [1.033, 1.331, 13.484], [8.377, 8.384, 12.311], [2.713, 0.244, 11.443], [6.994, 0.559, 16.698], [8.814, 4.374, 19.473], [2.235, 10.192, 13.388]]}, "run_times": ["melt and quench of 2 cells with the learned potential PET-MAD, 64 runs (166 atoms): 3,029 to 5,940 s each on 4 vCPUs (AMD EPYC, Intel Xeon).", "r²SCAN relaxation, 128 runs (166 atoms): 300 to 3,095 s each on 16 vCPUs (AMD EPYC, Intel Xeon).", "HSE06 single point, 4 runs (166 atoms): 790 to 1,558 s each on 16 vCPUs (AMD EPYC, Intel Xeon)."]}